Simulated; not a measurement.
{"what": "Decomposition of AlBr in the gas", "formula": "AlBr", "about": "The first step by which one uncharged molecule falls into two, in the gas, which competes with atomic layer deposition. Routes of several steps, chains of radicals, reactions between molecules and those on surfaces weren't searched, and any of them can be far faster. The molecule is a precursor, a co-reactant or a possible by-product of a cycle that deposits a conductor, and may never have been made. Formulas show which atoms are joined, and no multiple bonds.", "method": {"program": "The DFT code, in Gaussian basis sets, with all electrons and scalar relativity (X2C), but for the values that are marked as in plane waves.", "search": "The learned potential OrbMol-v2 searched each species' shapes, conformers and spins. It also ranked the breaking of every bond outside a ring, and the usual eliminations, in which an atom or group moves through a ring of up to six to another that then leaves. It sought the saddles of up to six with low products. DFT followed the loss of each ligand from a metal, and what the potential found likeliest of the rest. Retro-ene steps, those that break two bonds of a ring, and most within one alkyl group weren't searched.", "structures": "The lowest few forms of each low spin, and the saddles, were relaxed in PBE0-D3(BJ), which also gave the harmonic vibrations. That used x2c-TZVPPall on C and H, and the energies' basis on other atoms.", "energies": "Single points on those structures, each with a search for lower electronic states, in x2c-TZVPPall (quadruple zeta from K on) with added diffuse functions, and with no counterpoise correction. Open shells are unrestricted, and so is a singlet where that lowers it. Each species has the spin that is lowest in ωB97M-V, which is the main method, and a saddle has the molecule's. ωB97M(2) is a double hybrid, which can fail badly for a partly filled d shell.", "CCSD(T)": "On restricted Hartree–Fock orbitals, in x2c-TZVPPall, plus MP2's change on going to x2c-QZVPPall with added diffuse functions. Hf to Hg instead have cc-pwCVTZ-PP and cc-pwCVQZ-PP, with core potentials. The valence is correlated, with any shells just under it. It isn't extrapolated to a complete basis.", "plane_waves": "Four functionals that are used on metals' surfaces are shown for comparison, and enter no rate. They are PAW single points on the same structures and spins, with 10 Å or more between periodic images, and cutoffs centred on 510 or 570 eV. RPBE has no dispersion, and optB88-vdW is close kin to rev-vdW-DF2, so their agreement shows little.", "thermal_terms": "An ideal gas of rigid rotors with unscaled harmonic vibrations, in one conformer. The entropy of modes under about 100 cm⁻¹ is damped by Grimme's formula. All the methods share these terms, and the spin–orbit shift.", "charges_and_bond_orders": "Intrinsic charges come from the DFT code's own form of intrinsic atomic orbitals, and bond orders are Wiberg–Mayer indices in similar orbitals.", "rates": "A channel with a saddle has transition-state theory's rate, with no tunnelling. One without is a rough ceiling, as no path was calculated: the equilibrium constant, times the rate at which its products would rejoin at every collision of hard spheres 5 Å across. That ceiling and kT/h cap every channel. A barrier to rejoining, a change of spin or the need to line up can make the real rate lower by powers of ten. Each is then slowed to 100 Pa of N2 by Lindemann and Hinshelwood's formula, with strong collisions and harmonic states. They're forward rates alone, and an error of 10 kJ/mol changes one 8-fold at 300 °C. The shared entropies' error can be tenfold too, and isn't in the spread."}, "check_against_measurements": "On 36 measured main-group bond enthalpies (nearly all to H, halogens or alkyls, and none of them to Ga or In), ωB97M-V is off by a mean of 10 kJ/mol (3.1%), and passes the marks that were set beforehand. Those had too few cases like this molecule's fastest channel to check it. Against 5 measured rates of silanes' and aluminium alkyls' eliminations at high pressure, the rates were off by a mean factor of 18.1 in ωB97M-V, 19.8 in PBE0-D3(BJ) and 86.0 in r²SCAN-D4. As free-energy barriers, in ωB97M-V, 8 differences between them of over 0.2 eV (0.68 on average) were 29% off, and 100% had the right sign. So ωB97M-V missed our pass mark (tenfold, with differences under 50% off and 85% right in sign). No transition metal's rate was checked, nor the slowing at low pressure.", "searched": {"starts_of_the_molecule": 8, "channels_ranked_by_the_learned_potential": 1, "saddles_sought": 0, "saddles_that_it_found": 0}, "channels": [{"reaction": "AlBr → Al + Br", "how": "a ligand leaves the metal", "products_less_the_molecule": {"enthalpy_at_298_K_kJ_per_mol": {"ωB97M-V": 439.8, "PBE0-D3(BJ)": 432.0, "r²SCAN-D4": 435.9, "ωB97M(2)": 442.3, "CCSD(T)": 432.3}, "agreement": "They agree on its sign, and span 10 kJ/mol, or 2% of ωB97M-V's.", "the_same_in_plane_waves": {"rev-vdW-DF2": 433.7, "r²SCAN+rVV10": 436.2, "optB88-vdW": 431.0, "RPBE": 412.9}, "spin–orbit_shift_within_those_kJ_per_mol (only degenerate radicals' and atoms' first-order lowering)": -16.4, "PBE0-D3(BJ)_entropy_at_298_K_and_1_bar_J_per_mol_K": 100}, "ceiling_on_the_forward_rate_at_300_°C": {"log10_per_s_in_100_Pa_of_N2": {"ωB97M-V": -32.9, "PBE0-D3(BJ)": -32.2, "r²SCAN-D4": -32.5, "ωB97M(2)": -33.1, "CCSD(T)": -32.2}, "in_ωB97M-V": {"at_high_pressure": {"log10_per_s": -24.9, "Arrhenius_energy_kJ_per_mol": 439, "log10_of_the_prefactor_per_s": 15.1}, "log10_of_the_share_of_10_Pa_of_this_reactant_that_this_step_alone_would_split_at_equilibrium": -15.4}}}], "these_channels_together": {"conditions": "10 Pa of the vapour in 100 Pa of N2. In ωB97M-V at 300 °C the fastest is AlBr → Al + Br, which has only a ceiling. It's for single molecules, with no oligomer counted.", "fastest_of_them_at_300_°C": "the same in every method", "log10_of_the_ceiling_on_the_forward_rate_per_s": {"100 °C": {"ωB97M-V": -54.1, "PBE0-D3(BJ)": -53.0, "r²SCAN-D4": -53.6, "ωB97M(2)": -54.5, "CCSD(T)": -53.1}, "200 °C": {"ωB97M-V": -41.2, "PBE0-D3(BJ)": -40.4, "r²SCAN-D4": -40.8, "ωB97M(2)": -41.5, "CCSD(T)": -40.4}, "300 °C": {"ωB97M-V": -32.9, "PBE0-D3(BJ)": -32.2, "r²SCAN-D4": -32.5, "ωB97M(2)": -33.1, "CCSD(T)": -32.2}, "400 °C": {"ωB97M-V": -27.0, "PBE0-D3(BJ)": -26.4, "r²SCAN-D4": -26.7, "ωB97M(2)": -27.2, "CCSD(T)": -26.4}}, "spread_across_methods_in_powers_of_ten": {"100 °C": 1.4, "200 °C": 1.1, "300 °C": 0.9, "400 °C": 0.8}, "°C_at_which_the_ceiling_on_the_forward_rate_reaches_0.01_per_s": {"ωB97M-V": "over 800", "PBE0-D3(BJ)": "over 800", "r²SCAN-D4": "over 800", "ωB97M(2)": "over 800", "CCSD(T)": "over 800"}, "°C_at_which_AlBr → Al + Br_alone_would_split_1%_of_10_Pa_of_its_reactant_at_equilibrium": {"ωB97M-V": "over 800", "PBE0-D3(BJ)": "over 800", "r²SCAN-D4": "over 800", "ωB97M(2)": "over 800", "CCSD(T)": "over 800"}}, "species": [{"species": "AlBr", "spin_in_ωB97M-V": "singlet", "in_PBE0-D3(BJ)": {"ligands": [{"ligand": "Br", "count": 1, "distances_Å": {"Al–Br": [2.313]}, "summed_bond_order": 1.13, "intrinsic_charge_e": -0.33}], "centre's_charge_e": {"intrinsic": 0.33, "Bader": 0.83}, "dipole_moment_D": 1.69, "highest_filled_level_eV": -6.93, "orbital_gap_eV": 5.15, "zero_point_energy_kJ_per_mol": 2.2, "entropy_at_298_K_J_per_mol_K": 240, "atoms_Å": "Al 0.000 0.000 0.000; Br -0.302 1.494 1.739"}}, {"species": "Al", "spin_in_ωB97M-V": "doublet"}, {"species": "Br", "spin_in_ωB97M-V": "doublet"}], "relaxed_again_in_plane_waves": {"method": "From the same search, relaxed in rev-vdW-DF2 with the spin held, and with vibrations by finite differences. Its entropy is harmonic, at 1 bar, with softer modes raised to 50 cm⁻¹.", "species": [{"species": "AlBr", "in_rev-vdW-DF2": {"spin": "singlet", "entropy_at_298_K_J_per_mol_K": 240, "wavenumbers_cm⁻¹_(imaginary_as_negative)": "351"}}]}, "run_times": ["search over shapes, conformers and spins, with the learned potential OrbMol-v2 (2 atoms): 15 s on 4 vCPUs (AMD EPYC).", "rev-vdW-DF2 relaxations and vibrations in plane waves, in the DFT code (2 atoms): 94 s on 8 vCPUs (AMD EPYC).", "single points in four functionals in plane waves, in the DFT code, 4 runs (1 to 2 atoms): 52 to 881 s each on 8 vCPUs (AMD EPYC).", "PBE0-D3(BJ) relaxations and vibrations, in the DFT code, 3 runs (1 to 2 atoms): 6 to 17 s each on 4 vCPUs (AMD EPYC).", "single points in four functionals, with PBE0's charges and bond orders, in the DFT code, 3 runs (1 to 2 atoms): 5 to 15 s each on 4 vCPUs (AMD EPYC).", "survey of the ways to fall apart, with the learned potential OrbMol-v2 (2 atoms): 29 s on 4 vCPUs (AMD EPYC).", "CCSD(T) in a triple-zeta basis, and MP2 in a quadruple-zeta one, in the DFT code, 3 runs (1 to 2 atoms): 4 to 5 s each on 4 vCPUs (AMD EPYC)."]}